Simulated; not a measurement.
{"formula": "C12H22O4Pb", "space_group": "P-1", "property": "band gap under pressure", "method": {"name": "r²SCAN+rVV10, from cells of slightly less and more volume with the shape and atoms relaxed, at 0 K", "program": "dft", "known_error": "In our tests of r²SCAN on nine mostly stiff crystals without moments, the gap's dE/d ln V was on average 1.0 eV from the measured one and its dE/dP 7 meV per GPa, though a soft crystal's error per GPa can be many times that."}, "notes": ["Its molecules, chains or layers are only weakly bound to one another, so the modulus, and any slope per GPa, is rough.", "The slopes leave out spin–orbit coupling, which can change them.", "The remaining notes are on the crystal's structure and ground state.", "The gap in r²SCAN+rVV10 is typically 20 to 30% too narrow, by our tests.", "With spin–orbit coupling a gap in r²SCAN+rVV10 is usually too narrow, so it needn't be nearer the real one than the gap without."], "caution": "Some of these results are doubtful; see the notes after them.", "structure": {"cell": {"a": 4.591, "b": 7.131, "c": 20.38, "alpha": 93.45, "beta": 85.18, "gamma": 90.31}, "sites": [["Pb", "2i", 0.2206, 0.2479, 0.4647], ["H", "2i", 0.0497, 0.0633, 0.2256], ["H", "2i", 0.031, 0.1933, 0.9926], ["H", "2i", 0.1108, 0.0496, 0.099], ["H", "2i", 0.1269, 0.8091, 0.301], ["H", "2i", 0.1872, 0.2919, 0.2261], ["H", "2i", 0.1868, 0.6291, 0.9638], ["H", "2i", 0.1576, 0.7794, 0.1744], ["H", "2i", 0.2302, 0.6105, 0.8371], ["H", "2i", 0.2342, 0.2825, 0.0999], ["H", "2i", 0.2808, 0.5884, 0.7123], ["H", "2i", 0.2474, 0.5744, 0.2993], ["H", "2i", 0.2422, 0.3463, 0.8908], ["H", "2i", 0.2936, 0.5507, 0.1742], ["H", "2i", 0.3074, 0.8645, 0.9659], ["H", "2i", 0.3613, 0.8411, 0.8387], ["H", "2i", 0.2844, 0.3285, 0.7652], ["H", "2i", 0.423, 0.8132, 0.7127], ["H", "2i", 0.3376, 0.332, 0.637], ["H", "2i", 0.4436, 0.6842, 0.0666], ["H", "2i", 0.3947, 0.121, 0.8929], ["H", "2i", 0.4306, 0.0905, 0.6392], ["H", "2i", 0.4223, 0.1, 0.7645], ["C", "2i", 0.0365, 0.1957, 0.0994], ["C", "2i", 0.0156, 0.7893, 0.7749], ["C", "2i", 0.0866, 0.764, 0.6494], ["C", "2i", 0.1142, 0.7748, 0.9629], ["C", "2i", 0.1601, 0.7575, 0.8378], ["C", "2i", 0.2161, 0.7364, 0.7135], ["C", "2i", 0.2774, 0.7486, 0.4224], ["C", "2i", 0.3221, 0.7206, 0.2991], ["C", "2i", 0.3602, 0.6985, 0.1737], ["C", "2i", 0.4816, 0.7669, 0.3611], ["C", "2i", 0.4486, 0.2697, 0.8894], ["C", "2i", 0.5121, 0.752, 0.2358], ["O", "2i", 0.1721, 0.5902, 0.4348], ["O", "2i", 0.1703, 0.173, 0.3495], ["O", "2i", 0.2107, 0.8934, 0.4602], ["O", "2i", 0.2326, 0.7202, 0.5948]], "relaxed_in": "r²SCAN+rVV10", "starting_structure": "a measured one from the Crystallography Open Database"}, "values": {"gap_slope_with_pressure_meV_per_GPa": 57.8, "gap_slope_with_log_volume_eV": -0.76, "least_direct_gap_slope_with_log_volume_eV": 0.33, "hydrostatic_bulk_modulus_GPa": 13.1}, "ground_state": {"method": "r²SCAN+rVV10", "program": "dft", "energy_above_hull_meV_per_atom": 56, "band_gap_eV": 4.62, "band_gap_with_spin_orbit_eV": 4.35, "magnetic_order": "none"}, "notes_on_the_results": {"notes": ["With 2% less and more volume (steps of 0.02 in ln V), and the shape and atoms relaxed, the pressure changes by +0.29 and −0.24 GPa, which is a bulk modulus of 13.1 GPa. Each 1% of volume changes a by 0.59%, b by 0.24% and c by 0.17%, and the angles too.", "The r²SCAN+rVV10 gap changes by +17 meV when squeezed and by −13 meV when stretched, so dE/d ln V is −0.76 eV and dE/dP is 57.8 meV per GPa.", "The least direct gap changes by −5 meV when squeezed and by +9 meV when stretched, so its dE/d ln V is 0.33 eV and its dE/dP is −25.5 meV per GPa. The two sides differ, so that slope is rough.", "A slope of under 1 eV in the volume is within the method's error, so even its sign is unsure.", "The remaining notes are on the crystal's structure and ground state.", "The crystal's relaxation moved far from the starting structure.", "Its volume ends 9% smaller than in the measured structure from which it began. The calculation leaves out thermal and zero-point expansion."]}, "run_times": {"this_property": ["r²SCAN+rVV10 relaxation in a fixed cell, 11 runs (78 atoms, 64 k-points): from 32 s (3 steps) to 4.4 min (9 steps) on 16 vCPUs, summing to 20 min.", "r²SCAN+rVV10 single point with band energies, 3 runs (78 atoms, 18 k-points, bands at 48 k-points): 14 to 32 s each on 16 vCPUs, summing to 66 s.", "Together these used 5.7 vCPU-hours."]}}